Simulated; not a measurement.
{"material": "amorphous Sn₆₈In₁₆Zn₁₆ oxide", "nominal_atomic_percent": {"In": 5.8, "O": 63.77, "Sn": 24.64, "Zn": 5.8}, "how_its_cells_were_made": "The learned potential PET-MAD-S 1.6 cooled 6 melts of about 102 atoms (starting temperature 3300 to 3700 K) at 73 to 81 K/ps, with its pressure corrected to DFT's, to 45% of their starting temperature, and then to 300 K in a few ps. VASP, in r²SCAN+rVV10 without spin, then relaxed each glass's atoms and volume at 0 K. Springs kept the hot anions from pairing. So fast a quench leaves more disorder than a real glass has, and the composition may really crystallise or unmix.", "cell": "Number 5 of 6. One cell's values scatter about the glass's.", "atoms_in_the_cell": {"In": 6, "O": 64, "Sn": 25, "Zn": 5}, "structure": {"method": "A learned potential's quench, last relaxed in r²SCAN+rVV10 by our DFT code.", "cubic_cell_side_angstrom": 10.921, "positions_angstrom": {"In": [[1.98, 1.17, 8.16], [2.27, 4.27, 9.83], [9.83, 0.34, 5.69], [7.79, 0.56, 8.83], [10.23, 4.8, 1.22], [2.77, 1.17, 0.82]], "O": [[3.11, 0.78, 5.45], [1.84, 8.35, 10.31], [10.89, 6.63, 0.27], [2.96, 6.23, 6.85], [1.0, 10.86, 6.56], [5.72, 4.04, 10.59], [8.13, 2.52, 9.65], [4.36, 8.3, 8.71], [5.69, 1.13, 9.78], [1.02, 5.79, 8.82], [6.9, 2.35, 1.93], [8.39, 0.23, 10.81], [9.68, 6.38, 7.48], [4.36, 2.08, 1.9], [1.22, 8.1, 7.43], [1.05, 8.34, 1.94], [3.85, 4.62, 2.35], [7.9, 10.9, 4.97], [0.94, 10.68, 9.38], [6.16, 5.52, 2.49], [7.92, 3.0, 4.64], [7.07, 7.85, 6.13], [9.59, 0.39, 7.79], [6.58, 4.06, 8.07], [10.77, 7.42, 4.65], [9.67, 9.13, 6.39], [1.87, 2.16, 2.71], [3.8, 0.07, 8.07], [8.39, 8.2, 3.9], [3.11, 2.32, 10.03], [0.22, 10.44, 3.88], [6.41, 10.4, 2.82], [9.44, 3.34, 6.78], [6.72, 1.35, 7.19], [1.21, 3.08, 8.31], [3.9, 4.49, 8.44], [2.99, 3.44, 4.74], [5.49, 1.62, 4.59], [8.6, 5.55, 4.98], [10.53, 1.99, 4.55], [9.29, 6.36, 2.24], [8.24, 4.21, 0.77], [2.39, 6.06, 3.89], [10.43, 2.6, 1.16], [3.74, 10.29, 0.4], [0.56, 4.97, 5.88], [9.73, 4.66, 9.48], [4.27, 2.52, 7.07], [6.05, 9.12, 0.48], [9.57, 9.24, 1.34], [6.64, 9.57, 8.8], [2.68, 8.41, 5.03], [10.9, 4.35, 3.25], [3.71, 7.5, 1.85], [1.55, 4.82, 1.14], [8.89, 0.87, 2.45], [5.32, 9.79, 5.88], [0.92, 0.24, 1.15], [3.35, 10.6, 3.1], [3.17, 6.13, 10.3], [10.0, 8.74, 9.52], [5.43, 8.1, 3.55], [7.92, 6.55, 9.82], [5.07, 5.41, 5.15]], "Sn": [[7.68, 4.49, 9.75], [5.07, 2.88, 8.99], [4.65, 9.34, 2.04], [10.79, 4.45, 7.71], [6.78, 9.22, 4.6], [8.54, 2.09, 0.65], [9.99, 6.73, 9.44], [9.79, 3.9, 4.86], [4.46, 6.3, 3.44], [3.67, 1.71, 3.75], [10.16, 8.03, 2.81], [9.01, 7.33, 5.83], [1.97, 4.24, 3.12], [7.28, 1.37, 3.65], [5.54, 3.79, 1.62], [10.89, 1.24, 2.67], [3.88, 4.45, 6.39], [2.61, 7.25, 8.67], [2.0, 10.16, 4.8], [4.86, 10.17, 9.65], [4.98, 0.72, 6.45], [10.86, 9.68, 7.91], [1.52, 6.88, 5.6], [0.33, 9.53, 0.15], [2.02, 6.91, 0.85]], "Zn": [[7.78, 10.05, 1.33], [6.97, 8.09, 10.1], [5.71, 8.44, 7.32], [7.78, 5.98, 3.28], [7.47, 3.08, 6.61]]}}, "density": {"method": "The volume that VASP's r²SCAN+rVV10 gave after the learned potential's quench.", "known_error": "It was 4% from the measured density (root mean square) in 45 oxide glasses and dense films.", "g_per_cm3": 6.38}, "thermal_conductivity": {"method": "Calculated by the harmonic theory of Allen and Feldman, in r²SCAN+rVV10 without spin, by our plane-wave PAW DFT code. That relaxed the cell's atoms again at its volume, to 0.003 eV/Å, and found its force constants by perturbation theory, at 500 eV and Γ. They were interpolated to 4×4×4 wavevectors, with the long-ranged forces of the Born charges. A mode's diffusivity sums its couplings to the others by the heat flux, and we gave that sum's delta function a Gaussian's standard deviation of 1.1 meV, which is four spacings of the lower half of the modes. The modes have Bose–Einstein statistics, and the structure is frozen at every temperature. Anharmonicity, the long free paths of sound waves, any electrons' heat and a film's interfaces are left out.", "known_error": "It usually reads low, and it failed its check on films. For about 55 bulk oxide glasses at room temperature, it gave a median 0.8 of the measured value, and 0.65 to 1.1 for eight in ten. About a quarter of those were measured as diffusivities, which we multiplied by our own heat capacities. For 19 oxide and nitride films the median was 0.8 too, but that range was 0.5 to 1.6, and it predicted the changes between one laboratory's films no better than assuming none. In–Zn and In–Ga–Zn oxides read 0.45 to 0.75, and no oxide of Hf or Zr could be checked. Other temperatures are nearly unchecked, and the cold values can be much lower still, as Si₃N₄'s was at 100 K.", "at_300_k_w_per_m_k": 0.774, "along_x_y_and_z_at_300_k_w_per_m_k": [0.737, 0.764, 0.822], "by_temperature_w_per_m_k": {"100 K": 0.411, "150 K": 0.553, "200 K": 0.653, "250 K": 0.724, "300 K": 0.774, "400 K": 0.836, "500 K": 0.87, "600 K": 0.891}}, "dielectric_response": {"method": "Perturbation theory in r²SCAN+rVV10 by our DFT code, on a shifted 2×2×2 mesh, with the ions' part from the harmonic modes at Γ. One soft mode can dominate that part in a cell.", "known_error": "These weren't themselves checked against measurements. In 356 oxide cells both constants were a median 2% above those of a method in VASP, whose static constant erred by about 25% against measured oxides. That one was 1.6 to 1.8 times too high for five of nine films with much La or Zr, and only 0.4 to 0.6 of the four highest measured constants, those of Nb₂O₅, SrTa₂O₆, LaLuO₃ and a bismuth borate.", "electronic_dielectric_constant": 4.18, "static_dielectric_constant": 13.0, "mean_born_charges_e": {"In": 3.35, "O": -2.07, "Sn": 4.06, "Zn": 2.14}}, "run_times": ["r²SCAN+rVV10 relaxation, perturbation theory with a field and Allen–Feldman sums in our DFT code (100 atoms): 709 s on 16 vCPUs (AMD EPYC)."]}